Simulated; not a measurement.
{"formula": "Ti4InGeC2", "space_group": "P-6m2", "property": "optical response and colour of a metal", "method": {"name": "r²SCAN", "program": "dft", "known_error": "In our tests on 21 metals, its reflectance near 633 nm missed the measured one by 4 percentage points in the median, but by 19 to 28 in copper, TiN and AuAl₂, and in an earlier test by 38 in VN."}, "notes": ["The spectrum is that of independent particles, without local fields or spin–orbit coupling. The free electrons' damping isn't calculated, but taken as 0.1 eV. The transitions between bands are smeared by 0.1 eV, and their lifetimes, which would smooth peaks and dips, are left out.", "A reflectance is a flat surface's at normal incidence, and the colour is that of its mirror reflection in daylight. They and ε are means over polarisations. The film is free-standing and has that mean ε, and the sunlight is AM1.5G. The sphere is far smaller than the wavelength, and a value for a range is a mean over photon energy. The dip is the lowest clear local minimum from 390 to 750 nm, and its place is only rough.", "The lowest plasmon is taken as the first energy at which ε₁ rises through zero with an ε₂ under 2, or under 5 if that zero is sharp. The strongest peak of energy loss can lie far higher. Over 8 eV ε₁ often grazes zero, so the plasmon can be many eV wide, and another zero could have counted. Its energy hasn't been tested against measurement."], "structure": {"cell": {"a": 3.11, "c": 13.516}, "sites": [["Ti", "2g", 0, 0, 0.3461], ["Ti", "2h", "1/3", "2/3", 0.1791], ["In", "1a", 0, 0, 0], ["Ge", "1d", "1/3", "2/3", 0.5], ["C", "2i", "2/3", "1/3", 0.2611]], "relaxed_in": "r²SCAN", "starting_structure": "a calculated one from the Open Quantum Materials Database"}, "values": {"unscreened_plasma_energy_of_free_electrons_eV": 3.61, "least_unscreened_plasma_energy_over_polarisations_eV": 2.62, "polarisation_of_plasmon_and_onset": "across c", "lowest_plasmon_eV": 16.0, "interband_onset_eV": null, "reflectance_percent": {"450 nm": 44, "550 nm": 51, "633 nm": 50, "650 nm": 51}, "permittivity_at_633_nm": {"ε1": 4.1, "ε2": 19}, "dip_in_reflectance": {"wavelength_nm": 400, "reflectance_percent": 42}, "interband_ε2": {"0.5 eV": 32, "0.75 eV": 35, "1 eV": 33, "1.25 eV": 28, "1.5 eV": 24, "2 eV": 19, "3 eV": 13, "5 eV": 11}, "colour_CIELAB": {"L*": 76, "a*": -2, "b*": 6, "C*": 7}, "sunlight_absorbed_by_an_opaque_piece_percent": 47, "daylight_through_a_10_nm_film_percent": 25, "width_of_hyperbolic_range_eV": 0.0, "absorption_of_a_small_sphere_in_water_um2_per_um3": {"400 to 700 nm": 14, "700 to 1350 nm": 5.1}, "mean_interband_ε2_from_800_to_2500_nm": 30}, "ground_state": {"method": "r²SCAN", "program": "dft", "energy_above_hull_meV_per_atom": 9, "magnetic_order": "none"}, "notes_on_the_results": {"notes": ["The free electrons' plasma energy is 3.61 eV (4.0 across c and 2.6 along c). The plasmon is given for light polarised across c, where the crystal conducts best. That polarisation's ε₁ first rises through zero at 0.66 eV, but with an ε₂ of 34 that is too damped to count as a plasmon. The lowest zero that is sharp, or has little loss, is the plasmon at 16.00 eV.", "Up to 8 eV, the mean ε₂ of the transitions between bands has a local peak of 16 at 4.3 eV. For light polarised across c, the ε₂ of the transitions between bands is already over 1 at 0.3 eV, the lowest energy that is looked at, so no onset is given. A clear window, in which it stays under 1 just above the plasmon, is looked for only where the plasmon lies under 5 eV.", "At 633 nm, by axis, ε is 0.99 + 21i across c and 10 + 15i along c. Depending on the polarisation, it reflects 54% across c and 43% along c, a contrast of 10 points by the unrounded values.", "The absorption of a small sphere of it in water has no strong, clear peak between 0.5 and 5 eV, but rises to 47 μm² per μm³ by 5 eV. The sphere's plasmon needs ε₁ near −3.5 and a small ε₂.", "From 4.19 eV to 4.79 eV, ε₁ is negative for one polarisation and positive for another, and that is the widest of several such stretches. But to count as hyperbolic it has to be larger in size than ε₂ in both, and no such range is 0.05 eV wide. Within that stretch it comes nearest at 4.40 eV, where ε is −4.0 + 15i across c and 5.0 + 18i along c."]}, "run_times": {"this_property": ["r²SCAN single point with independent-particle optics (8 atoms, 784 k-points, 99 bands, k·p interpolation between the k-points): 75 s on 4 vCPUs (AMD EPYC)."]}}